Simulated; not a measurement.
{"formula": "BaYSi4N7", "space_group": "P6_3mc", "property": "dielectric response", "method": {"name": "r²SCAN perturbation theory, at 0 K", "program": "dft", "known_error": "In our tests against measurements, in r²SCAN, electronic permittivities of main-group and closed-shell compounds were typically 4% too high (65 crystals), and static ones under 20 were 4% off (85, mostly measured at room temperature)."}, "notes": ["The indices and the reflectance, at normal incidence, hold well below the gap and above the vibrations, and the polarisability is by Clausius and Mossotti's relation. A single permittivity is a mean over directions, and the single index and the reflectance follow from the mean electronic permittivity. The principal indices are listed lowest first, and the birefringence is their spread.", "Tensors have x along a and y in the plane of a and b, and a Born tensor is that of the atom at its site's listed position, with a row for each direction of the field. An element's sites are numbered in the structure's order.", "The listed frequencies are harmonic, at Γ and transverse, with each degenerate set given once. Stability away from Γ wasn't calculated.", "The static permittivity is for a cell that keeps its shape, so it leaves out any part from a piezoelectric strain.", "The remaining notes are on the crystal's structure and ground state.", "The gap in r²SCAN is typically 20 to 30% too narrow, by our tests."], "caution": "Some of these results are doubtful; see the notes after them.", "structure": {"cell": {"a": 6.058, "c": 9.87}, "sites": [["Ba", "2b", "1/3", "2/3", 0], ["Y", "2b", "1/3", "2/3", 0.3733], ["Si", "2a", 0, 0, 0.4516], ["Si", "6c", 0.1742, 0.8258, 0.6832], ["N", "2a", 0, 0, 0.2605], ["N", "6c", 0.1524, 0.8476, 0.5113], ["N", "6c", 0.4874, 0.5126, 0.7355]], "relaxed_in": "r²SCAN", "starting_structure": "a calculated one from the Materials Project"}, "values": {"static_permittivity": 12.4, "electronic_permittivity": 4.88, "ionic_permittivity": 7.54, "refractive_index": 2.21, "principal_refractive_indices": [2.209, 2.21, 2.21], "birefringence": 0.001, "reflectance_below_the_gap": 0.142, "electronic_polarisability_Å3_per_formula_unit": 21.1, "static_permittivity_tensor": [[12.7, 0, 0], [0, 12.7, 0], [0, 0, 11.8]], "electronic_permittivity_tensor": [[4.88, 0, 0], [0, 4.88, 0], [0, 0, 4.88]], "born_charges_e": [{"site": "Ba", "mean": 2.67, "tensor": [[2.68, 0, 0], [0, 2.68, 0], [0, 0, 2.66]]}, {"site": "Y", "mean": 4.04, "tensor": [[3.96, 0, 0], [0, 3.96, 0], [0, 0, 4.19]]}, {"site": "Si1", "mean": 3.28, "tensor": [[3.18, 0, 0], [0, 3.18, 0], [0, 0, 3.49]]}, {"site": "Si2", "mean": 3.17, "tensor": [[3.32, -0.12, 0.24], [-0.12, 3.18, -0.14], [0.27, -0.16, 3.01]]}, {"site": "N1", "mean": -2.62, "tensor": [[-2.49, 0, 0], [0, -2.49, 0], [0, 0, -2.88]]}, {"site": "N2", "mean": -2.83, "tensor": [[-2.93, 0.41, -0.18], [0.41, -2.46, 0.11], [-0.04, 0.02, -3.11]]}, {"site": "N3", "mean": -2.8, "tensor": [[-2.92, -0.16, -0.33], [-0.16, -3.1, 0.19], [-0.31, 0.18, -2.38]]}], "infrared_active_frequencies_cm-1": [135, 141, 203, 233, 260, 326, 405, 442, 444, 492, 559, 565, 585, 665, 734, 780, 787, 795, 897, 950, 983], "permittivity_that_each_adds": [0.79, 0.41, 1.16, 0.62, 0.1, 0.66, 0.98, 0.01, 0.52, 0.15, 0.05, 0.27, 0.1, 0.19, 0.02, 0.27, 0.64, 0.0, 0.37, 0.08, 0.15], "other_optical_frequencies_cm-1": [102, 119, 149, 152, 173, 191, 209, 280, 294, 296, 353, 355, 397, 421, 438, 517, 526, 531, 618, 694, 745, 791, 798, 847, 847, 872, 884, 948, 1045], "highest_polar_longitudinal_frequency_cm-1": 1055}, "ground_state": {"method": "r²SCAN", "program": "dft", "energy_above_hull_meV_per_atom": 0, "magnetic_order": "none"}, "notes_on_the_results": {"notes": ["The k-mesh may be coarse for the vibrations. It wasn't refined further, since a small error in their forces would change the static permittivity by under 4%.", "Of the 7.54 that the ions add to the mean permittivity, 1.16 comes from the vibration at 203 cm⁻¹ (kinetic energy 57% Y, 22% Si and 20% N), 0.98 from that at 405 cm⁻¹ (65% N and 33% Si) and 0.79 from that at 135 cm⁻¹ (68% Ba, 11% Si, 11% Y and 10% N). The polar vibrations' mean frequency, weighted by what each adds and taken over inverse squares, is 246 cm⁻¹.", "The lowest optical vibration's kinetic energy is 90% Ba, and the highest one's 76% N and 24% Si."]}, "run_times": {"this_property": ["r²SCAN DFPT Γ-point phonons, permittivity and Born charges with their ground state (26 atoms, 48 k-points, further k-points of its own for the field's response): 60 s on 16 vCPUs (AMD EPYC)."]}}